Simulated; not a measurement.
{"formula": "CaBeSiO4", "space_group": "Cm", "property": "relaxed structure and formation energy", "method": {"name": "r²SCAN", "program": "dft", "known_error": "On oxides and halides in our tests, it missed measured formation enthalpies by 0.07 eV per atom and volumes by 1% on average. Its competing phases and elements may have used any of our builds. Put on one zero, their energies agreed within 0.13 meV per atom in nine of ten, but about one magnetic run in fifty ended in another state."}, "notes": ["A learned potential took the relaxation's first steps, and DFT finished it. No distortion of lower symmetry was looked for, except any that an order of spins or orbitals brings, so the crystal may be unstable against one.", "The hull is built from a list of measured and predicted phases of these elements, in the same method. Most of those were relaxed by a learned potential and then loosely by DFT, which in a few left the potential's cell as it was.", "A label such as O1 counts that element's sites, in the structure's order.", "The formation energy is relative to fcc Ca, hcp Be, diamond Si and O₂ molecules.", "Our list of phases has no other structure of this formula, so none was compared.", "The gap in r²SCAN is typically 20 to 30% too narrow, by our tests."], "structure": {"cell": {"a": 8.217, "b": 5.118, "c": 4.749, "beta": 125.01}, "sites": [["Ca", "2a", 0, 0, 0], ["Be", "2a", 0.2724, 0, 0.794], ["Si", "2a", 0.5177, 0, 0.5377], ["O", "2a", 0.3065, 0, 0.4931], ["O", "2a", 0.4848, 0, 0.1657], ["O", "4b", 0.1466, 0.2487, 0.7642]], "relaxed_in": "r²SCAN", "before_relaxation": {"source": "a calculated one from the Alexandria database", "space_group": "Cm", "cell": {"a": 8.323, "b": 5.159, "c": 4.814, "beta": 125.01}, "sites": [["Ca", "2a", 0, 0, 0], ["Be", "2a", 0.2672, 0, 0.7903], ["Si", "2a", 0.5126, 0, 0.5344], ["O", "2a", 0.3027, 0, 0.4931], ["O", "2a", 0.4773, 0, 0.1619], ["O", "4b", 0.1409, 0.248, 0.7592]]}}, "values": {"formation_energy_eV_per_atom": -3.132, "energy_above_hull_meV_per_atom": 69, "cohesive_energy_eV_per_atom": 6.26, "band_gap_eV": 4.98, "gap_is_direct": false, "least_direct_gap_eV": 5.13, "density_g_per_cm3": 2.87, "volume_Å3_per_atom": 11.69, "magnetic_order": "none", "dimensions_of_bonding": 3, "is_polar": true, "nearest_neighbours_Å": {"Be–O": 1.59, "Si–O": 1.62, "Ca–O": 2.25}, "neighbours": {"Ca": "7 O at 2.25 to 2.76 Å [2 more O at 3.24 Å]", "Be": "4 O (2 at 1.59, 1 at 1.61 and 1 at 1.62 Å) [BeO₄ tetrahedron]", "Si": "4 O (3 at 1.62 and 1 at 1.63 Å) [SiO₄ tetrahedron]", "O1": "1 Be at 1.61 Å, 1 Si at 1.62 Å and 1 Ca at 2.25 Å", "O2": "1 Be at 1.62 Å, 1 Si at 1.63 Å and 2 Ca at 2.70 Å", "O3": "1 Be at 1.59 Å, 1 Si at 1.62 Å and 2 Ca at 2.42 and 2.76 Å"}, "shortest_distances_of_other_pairs_Å": {"Be–Si": 2.89, "Ca–Be": 2.91, "Ca–Si": 3.25}, "lowest_mixture_of_other_formulas": [{"formula": "Ca2BeSi2O7", "space_group": "P-42_1m", "share_of_atoms": 0.857, "formation_energy_eV_per_atom": -3.238, "structure_is_from": "the Materials Project"}, {"formula": "BeO", "space_group": "P6_3mc", "share_of_atoms": 0.143, "formation_energy_eV_per_atom": -2.978, "structure_is_from": "the Materials Project"}], "energy_above_that_mixture_meV_per_atom": 69}, "notes_on_the_results": {"notes": ["Through its 7 O, Ca shares edges with 3 Be and 1 Si, and corners with 6 Ca, 1 Be and 5 Si. Through its 4 O, Be shares edges with 3 Ca, and corners with 1 Ca and 4 Si. Through its 4 O, Si shares an edge with 1 Ca, and corners with 5 Ca and 4 Be.", "No moments survive from a start with parallel spins.", "The band gap is indirect, from the zone-boundary point k = (1, 0, −0.5) to Γ. The least direct gap lies at Γ. Here k is in the reciprocal axes of the conventional cell."]}, "run_times": {"relaxation_and_ground_state": ["The learned potential PET-MAD, first guess at the structure, which DFT may not use (7 atoms): 13 s on 4 vCPUs (Intel Xeon).", "r²SCAN single point, 2 runs (7 atoms): 9 s (8×8×8 k-mesh) and 11 s (5×5×5 k-mesh, spin-polarised) on 4 vCPUs.", "r²SCAN relaxation (7 atoms, 5×5×5 k-mesh, 5 steps): 11 s on 4 vCPUs (Intel Xeon).", "r²SCAN single point with band energies, 3 runs (7 atoms, 5×5×5 k-mesh): from 10 s (bands at 21 k-points) to 17 s (bands at 187 k-points) on 4 vCPUs (Intel Xeon), summing to 38 s.", "Together these used 5.5 vCPU-minutes."]}}